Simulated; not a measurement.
{"formula": "Ca2CdOsO6", "space_group": "R3", "property": "Bader charges", "method": {"name": "r²SCAN, with Bader's analysis of the density", "program": "our DFT code", "known_error": "In our tests on over 100 crystals, our DFT code's and VASP's mean charges of an element differed by 0.01 e in the median, and by about 0.3 e at most, in perchlorates, where our DFT code's match a calculation with all the electrons."}, "notes": ["A Bader charge is not an oxidation state: in a salt it's usually smaller, and in an alloy it also counts how the atoms share the space.", "Our own script averages the atoms' charges, and gives any maximum of the density on a bond between two like atoms of a non-metal or metalloid to those atoms.", "Electrons between the atoms, as in an electride, count as an atom's unless the density has a maximum there.", "The values leave out spin–orbit coupling.", "The remaining notes are on the crystal's structure and ground state.", "Without a U, r²SCAN can turn an insulating oxide or halide with moments into a metal.", "The magnetic orders were compared without spin–orbit coupling, which is strong on Os, and can change which is lowest.", "r²SCAN can give a metal moments that are too large, or that the real one lacks, and can choose the wrong order."], "caution": "The crystal's structure or ground state is in some doubt; see the notes after the results.", "values": {"mean_charges_e": {"Ca": 1.61, "Cd": 1.33, "Os": 2.54, "O": -1.18}, "mean_basin_volumes_Å3": {"Ca": 12.0, "Cd": 14.3, "Os": 10.2, "O": 13.6}}, "structure": {"cell": {"a": 5.633, "c": 14.202}, "sites": [["Ca", "3a", 0, 0, 0], ["Ca", "3a", 0, 0, 0.4957], ["Cd", "3a", 0, 0, 0.2255], ["Os", "3a", 0, 0, 0.7136], ["O", "9b", 0.0212, 0.4082, 0.45], ["O", "9b", 0.0806, 0.6979, 0.2944]], "relaxed_in": "r²SCAN", "starting_structure": "a calculated one from the Alexandria database"}, "ground_state": {"method": "r²SCAN", "program": "our DFT code", "energy_above_hull_meV_per_atom": 22, "magnetic_order": "ferromagnetic"}, "notes_on_the_results": {"notes": ["The remaining notes are on the crystal's structure and ground state.", "The Os ions lie on a symmetry axis and, by a rough count from the net moment, may have their d level partly filled. Uniform strains that split it led to no clearly lower state, but no run started from a Jahn–Teller distortion that alternates from ion to ion. So r²SCAN could have missed a gap that needs such a distortion, or an order of the orbitals or charges."]}, "run_times": {"this_property": ["Our DFT code, r²SCAN single point with Bader charges (10 atoms, 1,024 k-points, spin-polarised): 23 s on 16 vCPUs (AMD EPYC)."]}}